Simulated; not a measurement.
{"formula": "V3SiC", "space_group": "Cmcm", "property": "Bader charges", "method": {"name": "r²SCAN, with Bader's analysis of the density", "program": "our DFT code", "known_error": "In our tests on over 100 crystals, our DFT code's and VASP's mean charges of an element differed by 0.01 e in the median, and by about 0.3 e at most, in perchlorates, where our DFT code's match a calculation with all the electrons."}, "notes": ["A Bader charge is not an oxidation state: in a salt it's usually smaller, and in an alloy it also counts how the atoms share the space.", "Our own script averages the atoms' charges, and gives any maximum of the density on a bond between two like atoms of a non-metal or metalloid to those atoms.", "Electrons between the atoms, as in an electride, count as an atom's unless the density has a maximum there."], "caution": "The crystal's structure or ground state is in some doubt; see the notes after the results.", "values": {"mean_charges_e": {"V": 1.04, "Si": -1.32, "C": -1.81}, "mean_basin_volumes_Å3": {"V": 9.8, "Si": 17.3, "C": 10.6}}, "structure": {"cell": {"a": 3.046, "b": 9.691, "c": 7.759}, "sites": [["V", "4c", 0, 0.0475, 0.25], ["V", "8f", 0, 0.3656, 0.0499], ["Si", "4c", 0, 0.7464, 0.25], ["C", "4a", 0, 0, 0]], "relaxed_in": "r²SCAN", "starting_structure": "a calculated one, made by putting other elements into a structure from the Materials Project or the Crystallography Open Database and relaxing it with the learned potential PET-OMat"}, "ground_state": {"method": "r²SCAN", "program": "our DFT code", "energy_above_hull_meV_per_atom": 26, "magnetic_order": "none"}, "notes_on_the_results": {"notes": ["The remaining notes are on the crystal's structure and ground state.", "The crystal lies 26 meV per atom above another structure of this formula, one built by analogy with a form of Ce₃SiC, in space group Pnma."]}, "run_times": {"this_property": ["Our DFT code, r²SCAN single point with Bader charges (10 atoms, 800 k-points): 18 s on 4 vCPUs (AMD EPYC)."]}}